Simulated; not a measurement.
{"formula": "La2Au3GaGe4", "space_group": "P-4m2", "property": "relaxed structure and formation energy", "method": {"name": "r²SCAN", "program": "our DFT code", "known_error": "On alloys and other crystals with few anions or none in our tests, it missed measured formation enthalpies by 0.05 eV per atom and volumes by 1.5% on average. Its competing phases and elements may have used any of our builds. Put on one zero, their energies agreed within 0.13 meV per atom in nine of ten, but about one magnetic run in fifty ended in another state."}, "notes": ["A learned potential took the relaxation's first steps, and DFT finished it. No distortion of lower symmetry was looked for, except any that an order of spins or orbitals brings, so the crystal may be unstable against one.", "The values with spin–orbit coupling rest on a further run, with no atom moved. All the others leave it out. In our tests on six compounds, our DFT code and VASP differed by 0.01 eV per atom on average in the coupling's effect on the formation energy.", "The hull is built from a list of measured and predicted phases of these elements, in the same method. Most of those were relaxed by a learned potential and then loosely by DFT, which in a few left the potential's cell as it was.", "In our tests the cohesive energies of 22 transition metals missed by 0.4 eV per atom on average, and a compound carries its elements' errors in proportion.", "The states at the Fermi level are averaged over about 0.1 eV.", "A label such as Au1 counts that element's sites, in the structure's order.", "The formation energy is relative to double hcp La, fcc Au, α-Ga and diamond Ge.", "Our list of phases has no other structure of this formula, so none was compared."], "structure": {"cell": {"a": 4.538, "c": 10.223}, "sites": [["La", "2g", 0, 0.5, 0.2526], ["Au", "1a", 0, 0, 0], ["Au", "2g", 0, 0.5, 0.6256], ["Ga", "1b", 0.5, 0.5, 0], ["Ge", "1c", 0.5, 0.5, 0.5], ["Ge", "1d", 0, 0, 0.5], ["Ge", "2g", 0, 0.5, 0.8703]], "relaxed_in": "r²SCAN", "before_relaxation": {"source": "a calculated one from the Alexandria database", "space_group": "P-4m2", "cell": {"a": 4.562, "c": 10.36}, "sites": [["La", "2g", 0, 0.5, 0.2524], ["Au", "1a", 0, 0, 0], ["Au", "2g", 0, 0.5, 0.6274], ["Ga", "1b", 0.5, 0.5, 0], ["Ge", "1c", 0.5, 0.5, 0.5], ["Ge", "1d", 0, 0, 0.5], ["Ge", "2g", 0, 0.5, 0.8701]]}}, "values": {"formation_energy_eV_per_atom": -0.609, "energy_above_hull_meV_per_atom": 50, "cohesive_energy_eV_per_atom": 4.26, "band_gap_eV": 0.0, "states_at_fermi_level_per_eV_per_atom": 0.23, "unenhanced_sommerfeld_coefficient_mJ_per_K2_per_mol_of_atoms": 0.54, "density_g_per_cm3": 9.69, "volume_Å3_per_atom": 21.05, "magnetic_order": "none", "formation_energy_with_spin_orbit_eV_per_atom": -0.629, "band_gap_with_spin_orbit_eV": 0.0, "states_at_fermi_level_with_spin_orbit_per_eV_per_atom": 0.21, "dimensions_of_bonding": 3, "is_polar": false, "nearest_neighbours_Å": {"Au–Ge": 2.5, "Ga–Ge": 2.63, "La–Ge": 3.4}, "neighbours": {"La": "8 Ge (4 at 3.40 and 4 at 3.45 Å), 6 Au at 3.44 Å and 2 Ga at 3.44 Å [1 more Ge at 3.91 Å]", "Au1": "4 Ge at 2.63 Å, 4 Ga at 3.21 Å and 4 La at 3.44 Å", "Au2": "5 Ge (1 at 2.50 and 4 at 2.61 Å) and 4 La at 3.44 Å", "Ga": "4 Ge at 2.63 Å, 4 Au at 3.21 Å and 4 La at 3.44 Å", "Ge1 and Ge2": "4 Au at 2.61 Å, 4 Ge at 3.21 Å and 4 La at 3.40 Å", "Ge3": "3 Au (1 at 2.50 and 2 at 2.63 Å), 2 Ga at 2.63 Å and 4 La at 3.45 Å [1 more La at 3.91 Å]"}, "lowest_mixture_of_other_formulas": [{"formula": "LaAu2GaGe", "space_group": "P4/nmm", "share_of_atoms": 0.5, "formation_energy_eV_per_atom": -0.732, "structure_is_from": "OQMD"}, {"formula": "LaAuGe", "space_group": "P6_3mc", "share_of_atoms": 0.3, "formation_energy_eV_per_atom": -0.977, "structure_is_from": "the Materials Project"}, {"formula": "Ge", "share_of_atoms": 0.2}], "energy_above_that_mixture_meV_per_atom": 50}, "notes_on_the_results": {"notes": ["No lower state came from starting with parallel spins.", "Its electrons could fill whole bands, but these overlap the next by at least 0.84 eV."]}, "run_times": {"relaxation_and_ground_state": ["The learned potential PET-MAD, first guess at the structure, which DFT may not use (10 atoms): 14 s on 4 vCPUs (AMD EPYC).", "Our DFT code, r²SCAN single point, 5 runs (10 atoms): from 10 s (144 k-points, light settings) to 28 s (432 k-points) on 4 vCPUs (AMD EPYC), summing to 95 s.", "Our DFT code, r²SCAN relaxation (10 atoms, 192 k-points, 5 steps): 12 s on 16 vCPUs (AMD EPYC).", "Our DFT code, r²SCAN single point with band energies (10 atoms, 216 k-points, bands at 121 k-points): 17 s on 16 vCPUs (AMD EPYC).", "Our DFT code, r²SCAN single point with density of states (10 atoms, 147 k-points, 1,176-point k-mesh for the density of states): 14 s on 16 vCPUs (AMD EPYC).", "Our DFT code, r²SCAN+SOC single point with density of states (10 atoms, 147 k-points, 1,176-point k-mesh for the density of states): 40 s on 16 vCPUs (AMD EPYC).", "Together these used 29 vCPU-minutes."]}}